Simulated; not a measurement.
{"formula": "C30H34O8", "space_group": "C2", "property": "effective masses", "method": {"name": "r²SCAN+rVV10 without spin–orbit coupling or phonons, as the bare bands' conductivity masses, averaged over each edge's carriers at 300 K", "program": "The DFT code and BoltzTraP2 26.3.1"}, "notes": ["A carrier's mass is the harmonic mean over directions.", "The distance to the next band is the least at one k-point, among the states within 0.1 eV of the edge.", "Values are capped at 50 mₑ. A heavier mass is only rough, and the interpolation's noise can make it far too light.", "Coordinates of k are in the reciprocal axes of the conventional cell.", "The remaining notes are on the crystal's structure and ground state.", "In a crystal of molecules, the gap in r²SCAN+rVV10 was typically 35 to 45% narrower than by G₀W₀ in our tests."], "caution": "Some of these results are doubtful; see the notes after them.", "values": {"electron_mass_mₑ": 8.5, "electron_masses_by_direction_mₑ": {"along b": 5.0, "along a": 7.1, "normal to the ab plane": "over 50"}, "electron_density_of_states_mass_mₑ": 8.4, "effective_density_of_conduction_states_at_300_K_per_cm3": 6.1e+20, "conduction_bottom_at": "near k = (0, 0.48, 0.5)", "distance_to_the_next_conduction_band_eV": 0.01, "hole_mass_mₑ": 7.5, "hole_masses_by_direction_mₑ": {"along a": 3.0, "along b": 19, "normal to the ab plane": "over 50"}, "hole_density_of_states_mass_mₑ": 7.3, "effective_density_of_valence_states_at_300_K_per_cm3": 4.9e+20, "valence_top_at": "zone-boundary point k = (1, 0, 0)", "distance_to_the_next_valence_band_eV": 0.02}, "structure": {"cell": {"a": 15.14, "b": 5.949, "c": 14.558, "beta": 112.75}, "sites": [["C", "4c", 0.0317, 0, 0.0552], ["C", "4c", 0.0336, 0.474, 0.787], ["C", "4c", 0.0442, 0.8776, 0.747], ["C", "4c", 0.0616, 0.6386, 0.7226], ["C", "4c", 0.0689, 0.5207, 0.2238], ["C", "4c", 0.0796, 0.7652, 0.2004], ["C", "4c", 0.1168, 0.2603, 0.4809], ["C", "4c", 0.1315, 0.0829, 0.5475], ["C", "4c", 0.138, 0.0349, 0.079], ["C", "4c", 0.1678, 0.4593, 0.5123], ["C", "4c", 0.1845, 0.8312, 0.217], ["C", "4c", 0.1876, 0.8255, 0.0605], ["C", "4c", 0.1961, 0.1051, 0.6454], ["C", "4c", 0.2325, 0.482, 0.6103], ["C", "4c", 0.2461, 0.3058, 0.6773], ["H", "4c", 0.0084, 0.1401, 0.0898], ["H", "4c", 0.0194, 0.6048, 0.6436], ["H", "4c", 0.0403, 0.301, 0.7661], ["H", "4c", 0.0534, 0.9968, 0.6947], ["H", "4c", 0.0667, 0.2411, 0.4044], ["H", "4c", 0.0822, 0.4934, 0.8651], ["H", "4c", 0.0914, 0.4147, 0.1758], ["H", "4c", 0.0949, 0.9231, 0.8221], ["H", "4c", 0.0929, 0.9262, 0.5229], ["H", "4c", 0.118, 0.488, 0.3004], ["H", "4c", 0.137, 0.6198, 0.7345], ["H", "4c", 0.1404, 0.726, -0.0021], ["H", "4c", 0.1512, 0.1886, 0.0453], ["H", "4c", 0.1584, 0.5977, 0.4609], ["H", "4c", 0.2083, -0.0326, 0.6977], ["H", "4c", 0.2273, 0.1362, 0.3652], ["H", "4c", 0.2532, 0.8706, 0.0501], ["O", "4c", 0.02, 0.7922, 0.0975], ["O", "4c", 0.052, 0.9131, 0.2598], ["O", "4c", 0.1844, 0.0563, 0.1851], ["O", "4c", 0.2129, 0.6997, 0.1512]], "relaxed_in": "r²SCAN+rVV10", "starting_structure": "a measured one from the Crystallography Open Database"}, "ground_state": {"method": "r²SCAN+rVV10", "program": "dft", "energy_above_hull_meV_per_atom": 206, "magnetic_order": "none"}, "notes_on_the_results": {"notes": ["Electrons, whose edge lies at a point near k = (0, 0.48, 0.5): 4.98 mₑ along b, 7.11 along a and 83 normal to the ab plane, with a harmonic mean of 8.49. Their density-of-states mass, with all bands and valleys, is 8.38 mₑ. At the edge's own wavevector, the next band lies 0.09 eV higher. Among the states within 0.1 eV of the edge, that vertical distance falls to about 0.01 eV.", "Holes, whose edge lies at the zone-boundary point k = (1, 0, 0): 3.02 mₑ along a, 18.6 along b and 75 normal to the ab plane, with a harmonic mean of 7.54. Their density-of-states mass, with all bands and valleys, is 7.27 mₑ. At the edge's own wavevector, the next band lies 0.11 eV lower. Among the states within 0.1 eV of the edge, that vertical distance falls to about 0.02 eV.", "HSE06 puts the valence top at zone-boundary point k = (1, 0, −0.5), so the holes' masses may differ from these.", "The remaining notes are on the crystal's structure and ground state.", "Its volume ends 6% smaller than in the measured structure from which it began. The calculation leaves out thermal and zero-point expansion."], "on_the_method": {"known_error": "We have no test on crystals of molecules or on bands as narrow as its electrons' and holes', whose masses depend strongly on the functional, and whose real carriers often hop as small polarons."}}, "run_times": {"this_property": ["r²SCAN+rVV10 single point with band energies, 5 runs (72 atoms, 25 k-points): from 7 s (bands at 1 k-point) to 6.1 min (bands at 320 k-points) on 16 vCPUs, summing to 15 min.", "BoltzTraP2, band interpolation and Boltzmann transport (72 atoms, 10 bands, 215 irreducible k-points): 2 s on 4 vCPUs (AMD EPYC).", "Together these used 4.0 vCPU-hours."]}}